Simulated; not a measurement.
{"formula": "HfNi5", "space_group": "Cmmm", "property": "magnetic ground state among collinear orders", "method": {"name": "r²SCAN", "program": "dft", "known_error": "On metals of V to Ni other than oxides and halides in our tests, it told rightly whether a magnet has a net moment or is an antiferromagnet in 82 of 96, made strong magnets' net moments 14% too large on average, and gave moments to 13 of 22 that have no magnetic order. Its competing phases and elements may have used any of our builds. Put on one zero, their energies agreed within 0.13 meV per atom in nine of ten, but about one magnetic run in fifty ended in another state."}, "notes": ["The moments are spins alone, and a site's is that within a sphere whose radius is about 0.4 of its atom's shortest bond.", "A label such as Ni1 counts that element's sites, in the structure's order.", "The values with spin–orbit coupling rest on a further run, with no atom moved and the spins started along c. All the others leave it out.", "Moments that are too large can reverse the polarisation's sign, as they do in iron.", "In our tests r²SCAN made most magnetic metals' net moments too large, a few by over half. A weak moment can be several times too large, and even a large one may not be real."], "caution": "Some of these results are doubtful; see the notes after them.", "values": {"magnetic_order": "ferromagnetic", "kind_of_order_is_decided_in_this_method": false, "net_moment_μB_per_formula_unit": 1.18, "magnetisation_T": 0.19, "site_moments_μB": {"Hf": -0.06, "Ni1": 0.12, "Ni2": 0.38, "Ni3": 0.28}, "spin_polarisation_at_fermi_level_percent": -55, "with_spin_orbit": {"sizes_of_spin_moments_μB": {"Ni": {"from": 0.09, "to": 0.34}}, "net_spin_moment_μB_per_formula_unit": 1.04}, "without_it_on_the_same_k_points": {"sizes_of_spin_moments_μB": {"Ni": {"from": 0.09, "to": 0.35}}, "net_spin_moment_μB_per_formula_unit": 1.06}, "list_of_orders": [{"order": "parallel spins", "energy_meV_per_magnetic_atom": 0}, {"order": "spins opposed in none of the Ni2–Ni2 pairs at 2.48 Å and all at 3.70 Å", "energy_meV_per_magnetic_atom": 1.4}, {"order": "no moments", "energy_meV_per_magnetic_atom": 3.5}, {"order": "spins opposed in half of the Ni2–Ni2 pairs at 2.48 Å and all at 3.70 Å (0.2 μB on only half of the Ni)", "energy_meV_per_magnetic_atom": 3.8}]}, "structure": {"cell": {"a": 3.633, "b": 10.793, "c": 3.651}, "sites": [["Hf", "2a", 0, 0, 0], ["Ni", "2c", 0.5, 0, 0.5], ["Ni", "4i", 0, 0.3285, 0], ["Ni", "4j", 0, 0.175, 0.5]], "relaxed_in": "r²SCAN", "starting_structure": "a calculated one from the Alexandria database"}, "ground_state": {"method": "r²SCAN", "program": "dft", "energy_above_hull_meV_per_atom": 82}, "notes_on_the_results": {"notes": ["By their coarse meshes of k-points, the list's energies can be several meV off.", "The polarisation is averaged over about 0.1 eV, and is negative since it favours the minority spin.", "Another structure of this formula, one from the Materials Project in space group F-43m, lies 63 meV per atom below the crystal.", "The magnetic order is undecided, since the lowest states are too close to rank with confidence. One of them has opposed spins and no net moment, and the values are for another. DFT often gives a metal weak moments that the real one lacks, so this one's may not be real.", "This is the lowest state found from 27 collinear starts. The list's distances and energies, per magnetic atom, are from rougher runs with fewer k-points, on the structure relaxed from parallel spins. With the two compared states relaxed and with the full k-points, the best other state lies 1.4 meV per magnetic atom higher. The atoms that count as magnetic here are 4/5 of the Ni."]}}